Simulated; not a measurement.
{"formula": "Nb2RhIr5", "space_group": "Pbam", "property": "relaxed structure and formation energy", "method": {"name": "r²SCAN", "program": "dft", "known_error": "On alloys and other crystals with few anions or none in our tests, it missed measured formation enthalpies by 0.05 eV per atom and volumes by 1.5% on average. Its competing phases and elements may have used any of our builds. Put on one zero, their energies agreed within 0.13 meV per atom in nine of ten, but about one magnetic run in fifty ended in another state."}, "notes": ["A learned potential took the relaxation's first steps, and DFT finished it. No distortion of lower symmetry was looked for, except any that an order of spins or orbitals brings, so the crystal may be unstable against one.", "The values with spin–orbit coupling rest on a further run, with no atom moved. All the others leave it out.", "The hull is built from a list of measured and predicted phases of these elements, in the same method. Most of those were relaxed by a learned potential and then loosely by DFT, which in a few left the potential's cell as it was.", "In our tests the cohesive energies of 22 transition metals missed by 0.4 eV per atom on average, and a compound carries its elements' errors in proportion.", "The states at the Fermi level are averaged over about 0.1 eV.", "A label such as Ir1 counts that element's sites, in the structure's order.", "The formation energy is relative to bcc Nb, fcc Rh and fcc Ir.", "Our list of phases has no other structure of this formula, so none was compared."], "structure": {"cell": {"a": 5.502, "b": 11.01, "c": 3.899}, "sites": [["Nb", "4g", 0.2499, 0.1247, 0], ["Rh", "2b", 0, 0, 0.5], ["Ir", "2d", 0, 0.5, 0.5], ["Ir", "4g", 0.2502, 0.3748, 0], ["Ir", "4h", 0.0007, 0.749, 0.5]], "relaxed_in": "r²SCAN", "before_relaxation": {"source": "a calculated one from the Alexandria database", "space_group": "Pbam", "cell": {"a": 5.555, "b": 11.113, "c": 3.922}, "sites": [["Nb", "4g", 0.2497, 0.1247, 0], ["Rh", "2b", 0, 0, 0.5], ["Ir", "2d", 0, 0.5, 0.5], ["Ir", "4g", 0.2496, 0.3746, 0], ["Ir", "4h", 0.0012, 0.7488, 0.5]]}}, "values": {"formation_energy_eV_per_atom": -0.663, "energy_above_hull_meV_per_atom": 6, "cohesive_energy_eV_per_atom": 7.4, "band_gap_eV": 0.0, "states_at_fermi_level_per_eV_per_atom": 0.33, "unenhanced_sommerfeld_coefficient_mJ_per_K2_per_mol_of_atoms": 0.77, "density_g_per_cm3": 17.58, "volume_Å3_per_atom": 14.76, "magnetic_order": "none", "formation_energy_with_spin_orbit_eV_per_atom": -0.658, "band_gap_with_spin_orbit_eV": 0.0, "states_at_fermi_level_with_spin_orbit_per_eV_per_atom": 0.33, "dimensions_of_bonding": 3, "is_polar": false, "nearest_neighbours_Å": {"Ir–Ir": 2.74, "Nb–Ir": 2.75, "Rh–Ir": 2.75}, "neighbours": {"Nb": "10 Ir (8 at 2.75 and 2 at 2.76 Å) and 2 Rh at 2.75 Å [cuboctahedron]", "Rh": "8 Ir (6 at 2.75 and 2 at 2.76 Å) and 4 Nb at 2.75 Å [cuboctahedron]", "Ir1": "6 Ir (2 at 2.74 and 4 at 2.76 Å), 2 Rh at 2.75 Å and 4 Nb at 2.75 Å [cuboctahedron]", "Ir2": "4 Nb at 2.75 Å, 6 Ir (2 at 2.75 and 4 at 2.76 Å) and 2 Rh at 2.75 Å [cuboctahedron]", "Ir3": "7 Ir (1 at 2.74, 4 at 2.75 and 2 at 2.76 Å), 4 Nb (2 at 2.75 and 2 at 2.76 Å) and 1 Rh at 2.76 Å [cuboctahedron]"}, "shortest_distances_of_other_pairs_Å": {"Nb–Nb": 3.89, "Rh–Rh": 3.9}, "lowest_mixture_of_other_formulas": [{"formula": "NbIr3", "space_group": "P6_3/mmc", "share_of_atoms": 0.833, "formation_energy_eV_per_atom": -0.687, "structure_is_by_analogy": true}, {"formula": "NbRh3", "space_group": "P6_3/mmc", "share_of_atoms": 0.167, "formation_energy_eV_per_atom": -0.582, "structure_is_from": "the Materials Project"}], "energy_above_that_mixture_meV_per_atom": 6}, "notes_on_the_results": {"notes": ["The NbIr₃ in the mixture lies 9 meV per atom below a measured form, which is in space group Pm-3m (COD 1538111).", "No lower state came from starting with parallel or opposed spins."]}, "run_times": {"relaxation_and_ground_state": ["The learned potential PET-MAD, first guess at the structure, which DFT may not use (16 atoms): 19 s on 4 vCPUs (Intel Xeon).", "r²SCAN single point, 5 runs (16 atoms): from 14 s (160 k-points, light settings) to 38 s (32 k-points, spin-polarised) on 4 vCPUs (Intel Xeon), summing to 2.1 min.", "r²SCAN single point, 9 runs: from 11 s (16 atoms, 140 k-points, spin-polarised, light settings) to 46 s (32 atoms, 96 k-points, spin-polarised, light settings) on 16 vCPUs, summing to 4.1 min.", "r²SCAN relaxation (16 atoms, 180 k-points, 5 steps): 23 s on 16 vCPUs (Intel Xeon).", "r²SCAN single point with band energies (16 atoms, 180 k-points, bands at 183 k-points): 22 s on 16 vCPUs (AMD EPYC).", "r²SCAN single point with density of states (16 atoms, 108 k-points, 864-point k-mesh for the density of states): 21 s on 16 vCPUs (Intel Xeon).", "r²SCAN+SOC single point with density of states (16 atoms, 108 k-points, 864-point k-mesh for the density of states): 2.3 min on 16 vCPUs (Intel Xeon).", "Together these used 2.2 vCPU-hours."]}}